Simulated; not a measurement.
{"title": "On MgF₂(110), SOCl₂ hands one Cl to one Mg atom, and leaves with one of the surface's halogen atoms", "sort": "barrier of a ligand exchange", "process": "A model of a step in thermal atomic layer etching. Materials and reagents are varied systematically, so this pair needn't be a known or workable etch.", "equation": "F* + SOCl₂ → Cl* + SOFCl", "notation": "A star marks what is bound to the surface. Each gas is the one written molecule, though some would condense or form dimers, as those of Al and Ga do strongly.", "surface": "MgF₂(110). The reacting atom is one of the top Mg atoms, chosen for its low coordination. It starts with 5 F as neighbours, of which no F is terminal. Only paths that hand the ligand to that atom were searched.", "series": [{"series": "On fluorides and fluorinated surfaces, SOCl₂ hands one Cl to a metal atom, and leaves with one of the surface's halogen atoms", "what_changes": "the surface", "here": "MgF₂(110)"}, {"series": "On the (110) face of a rutile difluoride, SOCl₂ hands one Cl to a metal atom, and leaves with one of the surface's halogen atoms", "what_changes": "the compound", "here": "MgF₂"}, {"series": "On MgF₂(110), a reagent hands one Cl to one Mg atom, and leaves with one of the surface's halogen atoms", "what_changes": "the reagent", "here": "SOCl₂"}], "method": {"slab": "The slab was cut from the crystal, at r²SCAN+rVV10's lattice, as a stoichiometric and nonpolar one whose ending the learned potential PET-MAD chose. Both its sides were relaxed in r²SCAN+rVV10 before its lowest atoms were held. For this record DFT relaxed all but the 40 held atoms of the slab's 144 (Mg₄₈F₉₆), in a periodic cell of 13.02 by 13.78 Å at 62° (1.58 nm²) that is 27.5 Å high.", "dft": "Plane-wave PAW DFT, with a cutoff of 570 eV (around which the plane waves fade out), the Γ point alone, Gaussian smearing of 0.02 eV and a dipole correction. Each gas is one molecule in a box, at the same cutoff. Structures were converged on r²SCAN+rVV10's own forces, to 0.03 eV/Å unless a doubt says otherwise, by our optimiser, in which a learned potential only chooses the next point. Each energy is then a single point with a search for lower electronic states, magnetic ones included. The values in HSE06-D3(BJ), rev-vdW-DF2, RPBE and ωB97M-V are such single points on r²SCAN+rVV10's structures, and not those methods' own minima or saddles. RPBE has no dispersion term, so can put a state that dispersion binds, as it does a large adsorbed molecule, far too high.", "search": "Paths were searched with the potential PET-MAD (PET-MAD-S 1.6, learned from r²SCAN without spin), with D3(BJ) added. From 32 choices of reacting atoms it relaxed 202 poses with the bonds half made, tried to climb from 42 of them to saddles, and drove the bonds from 20 other starts, and found 30 paths, repeats included. The choices were of these sorts: S goes to a bridging F that isn't bonded to that Mg atom; S goes to a bridging F of the same Mg atom. 3 of the lowest paths were then tried in DFT. The record gives one that runs downhill from the gas if there is one, and otherwise the lowest, preferring those without side reactions. Each saddle has a negative curvature in DFT, and was followed down on both sides. A lower path, or another reaction altogether, may exist. Any barrier between the gas and the path's start wasn't searched for in DFT. Where a path's products lie above its saddle, it was ranked mostly by their energy in the potential. The potential also searched for deeper bound states, from about 30 starts in which the ligand had already passed. By the potential, none was deep enough for its rise to the products to exceed the path's largest.", "zero_point_terms": "They are harmonic, from the vibrations of 13 atoms at and around the reacting bonds, with all the others held.", "warnings": "The optimiser's points go through the program's interface for dynamics, which can warn of a trajectory's energy whenever the search jumps to an unrelated structure. A real change of electronic state at a given structure shows against its single point, and is then listed as a doubt."}, "known_errors": ["This sort missed our check against the temperatures at which chlorosilanes begin to exchange Cl for F on fluoride powders, which tests only an order. Over 14 cases, the path's highest point over the free reagent in r²SCAN+rVV10 put 16 of 22 like pairs (73%) in the measured order, where the mark was 75% and chance gives 50%. No other reagent or sort of surface was tested. Si(CH₃)₄, which doesn't react, lay above SiCl₄ on 5 of the 5 fluorides that have both values, where the mark was 5 of 6. No single step's measured barrier was found.", "A search with twice the effort and another seed led DFT to a highest saddle or a product over 0.1 eV lower in 8 of 28 repeated cases (by up to 1.19 eV), and to another sort of outcome in 3. On bare oxides alone, it found a lower one in 4 of 7. A finer k-mesh changed 14 cases' energies by 0.003 eV on average (0.4% of their mean size), and by at most 0.01.", "Molecules and crystals passed our check of the changes between like cases, against measured or tabulated enthalpies, which include the vibrations that these energies lack. r²SCAN+rVV10's mean errors, with their shares of the enthalpies' mean size, were 0.17 eV (5%) for 19 sublimations of halides, 0.10 eV (9%) for 13 gaseous dimers and adducts, 0.31 eV (33%) for 9 gas reactions that each exchange two to four F for Cl (half of it from InF₃ alone) and 0.33 eV (35%) for 4 reactions that form gaseous acetylacetonates. In the first two groups its values mostly lie above the enthalpies. On r²SCAN+rVV10's structures the four shares were 4, 8, 50 and 52% in HSE06-D3(BJ); 11, 10, 39 and 46% in rev-vdW-DF2; 43, 42, 41 and 53% in RPBE; 4, 5, 35 and 24% in ωB97M-V.", "Energies are electronic ones, extrapolated to no smearing, with no zero-point, thermal or entropy terms and no spin–orbit coupling. They hold for this slab and coverage, and the slab's size wasn't varied for this case."], "doubts": ["Some of these results are doubtful; see the notes after them."], "reacting_bonds": {"site_and_mechanism": "S goes to a bridging F that isn't bonded to that Mg atom", "bonds_to_form": ["Cl147–Mg47", "S145–F129"], "bonds_to_break": ["S145–Cl147"]}, "outcome": "One saddle was found on the path. The step's largest rise is from the adsorbed complex to the products apart.", "values": [{"quantity": "barrier", "definition": "The energy of the saddle less that of the adsorbed complex. The path itself starts 0.10 eV above the latter, and no barrier between those two was calculated.", "eV": {"r²SCAN+rVV10": 1.18, "HSE06-D3(BJ)": 1.25, "rev-vdW-DF2": 1.07, "RPBE": 1.08, "ωB97M-V": 1.19}, "agreement": "The slab's 4 methods with dispersion span 0.18 eV, or 15% of r²SCAN+rVV10's value.", "zero_point_term_to_add_eV": {"r²SCAN+rVV10": -0.03}}, {"quantity": "saddle's energy from the gas", "definition": "The energy of the saddle less that of the reactants apart. It's negative where the saddle lies below the gas's level.", "eV": {"r²SCAN+rVV10": 0.03, "HSE06-D3(BJ)": 0.15, "rev-vdW-DF2": 0.13, "RPBE": 0.99, "ωB97M-V": 0.04}, "agreement": "The slab's 4 methods with dispersion agree on the sign, and span 0.12 eV.", "zero_point_term_to_add_eV": {"r²SCAN+rVV10": 0.01}}, {"quantity": "reverse barrier", "definition": "The energy of the saddle less that of the path's end.", "eV": {"r²SCAN+rVV10": 0.08, "HSE06-D3(BJ)": 0.14, "rev-vdW-DF2": 0.01, "RPBE": 0.04, "ωB97M-V": 0.17}, "agreement": "The slab's 4 methods with dispersion span 0.16 eV.", "zero_point_term_to_add_eV": {"r²SCAN+rVV10": -0.01}}, {"quantity": "largest rise", "definition": "Each method's own largest rise from one state to a later one, between the reactants and the products, among the states that it calculated. In r²SCAN+rVV10 it's from the adsorbed complex to the products apart.", "eV": {"r²SCAN+rVV10": 2.28, "HSE06-D3(BJ)": 2.14, "rev-vdW-DF2": 2.12, "RPBE": 1.38, "ωB97M-V": 2.11}, "agreement": "The slab's 4 methods with dispersion span 0.17 eV, or 7% of r²SCAN+rVV10's value.", "zero_point_term_to_add_eV": {"r²SCAN+rVV10": -0.03}}, {"quantity": "adsorption energy", "definition": "The energy of the adsorbed complex less that of the reactants apart. It's negative where the gas binds, before it reacts. Only places near the reacting sites were searched.", "eV": {"r²SCAN+rVV10": -1.15, "HSE06-D3(BJ)": -1.11, "rev-vdW-DF2": -0.93, "RPBE": -0.08, "ωB97M-V": -1.15}, "agreement": "The slab's 4 methods with dispersion agree on the sign, and span 0.22 eV, or 19% of r²SCAN+rVV10's value. RPBE, without dispersion, has the same sign as r²SCAN+rVV10.", "zero_point_term_to_add_eV": {"r²SCAN+rVV10": 0.03}}, {"quantity": "reaction energy", "definition": "The energy of the products apart less that of the reactants apart. It's negative where the step releases energy. The surface after was relaxed from this path's end, and may not be in its lowest form.", "eV": {"r²SCAN+rVV10": 1.13, "HSE06-D3(BJ)": 1.03, "rev-vdW-DF2": 1.19, "RPBE": 1.3, "ωB97M-V": 0.96}, "agreement": "The slab's 4 methods with dispersion agree on the sign, and span 0.23 eV, or 20% of r²SCAN+rVV10's value. RPBE, without dispersion, has the same sign as r²SCAN+rVV10.", "zero_point_term_to_add_eV": {"r²SCAN+rVV10": 0.01}}, {"quantity": "reaction energy before anything leaves", "definition": "The energy of the path's end less that of the reactants apart.", "eV": {"r²SCAN+rVV10": -0.05, "HSE06-D3(BJ)": 0.0, "rev-vdW-DF2": 0.12, "RPBE": 0.95, "ωB97M-V": -0.14}, "agreement": "The slab's 4 methods with dispersion disagree on the sign, and span 0.26 eV. RPBE, without dispersion, has the opposite sign to r²SCAN+rVV10.", "zero_point_term_to_add_eV": {"r²SCAN+rVV10": 0.02}}, {"quantity": "desorption energy of what leaves", "definition": "The energy of the products apart less that of the path's end. It includes the surface's relaxation afterwards, and no barrier to it was searched for.", "eV": {"r²SCAN+rVV10": 1.18, "HSE06-D3(BJ)": 1.03, "rev-vdW-DF2": 1.07, "RPBE": 0.34, "ωB97M-V": 1.1}, "agreement": "The slab's 4 methods with dispersion agree on the sign, and span 0.15 eV, or 13% of r²SCAN+rVV10's value. RPBE, without dispersion, has the same sign as r²SCAN+rVV10.", "zero_point_term_to_add_eV": {"r²SCAN+rVV10": -0.01}}, {"quantity": "reaction energy once the surface has settled", "definition": "The same equation's energy, with the surface after in the lowest form that a separate search found for the ligand on that atom. It was relaxed by DFT, at a cutoff of 570 eV throughout, and no path to it was calculated. This record's doubts don't cover that form.", "eV": {"r²SCAN+rVV10": 0.8, "rev-vdW-DF2": 0.92, "RPBE": 1.12, "HSE06-D3(BJ)": 0.7, "ωB97M-V": 0.66}, "agreement": "The slab's 4 methods with dispersion agree on the sign, and span 0.26 eV, or 32% of r²SCAN+rVV10's value. RPBE, without dispersion, has the same sign as r²SCAN+rVV10."}], "rate_constants": {"about": "log₁₀ of rates in s⁻¹ over one saddle at one site, by harmonic transition-state theory. Each takes its method's energies, and r²SCAN+rVV10's quantum vibrations of the atoms that the zero-point terms cover, with those under 50 cm⁻¹ raised to that. The spread is that of the methods with dispersion. It isn't the whole error, since tunnelling, other paths, anharmonic motion and the other atoms' entropy are left out. None is given where a barrier is too low for the theory, or from a molecule that the method binds by under 3kT. They haven't been checked against measurements, and aren't rates of growth or etching.", "tables": [{"of": "From the gas over the saddle. It's for a free site and an ideal gas at 1 Torr, and holds while adsorbed molecules mostly desorb again. None is given where they would mostly fill the site. The products lie above this saddle, so the whole step can be far slower.", "rates": [{"celsius": 150, "log10_per_second": {"r²SCAN+rVV10": null, "HSE06-D3(BJ)": null, "rev-vdW-DF2": -1.9, "RPBE": -12.1, "ωB97M-V": null}}, {"celsius": 250, "log10_per_second": {"r²SCAN+rVV10": -0.4, "HSE06-D3(BJ)": -1.5, "rev-vdW-DF2": -1.4, "RPBE": -9.7, "ωB97M-V": -0.4}, "spread_in_decades": 1.1}, {"celsius": 350, "log10_per_second": {"r²SCAN+rVV10": -0.2, "HSE06-D3(BJ)": -1.1, "rev-vdW-DF2": -1.0, "RPBE": -8.0, "ωB97M-V": -0.2}, "spread_in_decades": 0.9}]}, {"of": "From the adsorbed complex over the saddle. The molecule can desorb instead, so this doesn't rank gases by how readily they react. The products lie above this saddle, so the whole step can be far slower.", "rates": [{"celsius": 150, "log10_per_second": {"r²SCAN+rVV10": -1.2, "HSE06-D3(BJ)": -2.0, "rev-vdW-DF2": 0.2, "RPBE": null, "ωB97M-V": -1.2}, "spread_in_decades": 2.2}, {"celsius": 250, "log10_per_second": {"r²SCAN+rVV10": 1.5, "HSE06-D3(BJ)": 0.8, "rev-vdW-DF2": 2.6, "RPBE": null, "ωB97M-V": 1.5}, "spread_in_decades": 1.8}, {"celsius": 350, "log10_per_second": {"r²SCAN+rVV10": 3.3, "HSE06-D3(BJ)": 2.8, "rev-vdW-DF2": 4.3, "RPBE": null, "ωB97M-V": 3.3}, "spread_in_decades": 1.5}]}, {"of": "Backwards from the path's end over the saddle. The molecule can desorb instead, so this doesn't rank gases by how readily they react.", "rates": [{"celsius": 150, "log10_per_second": {"r²SCAN+rVV10": 11.6, "HSE06-D3(BJ)": 10.8, "rev-vdW-DF2": null, "RPBE": null, "ωB97M-V": 10.5}}, {"celsius": 250, "log10_per_second": {"r²SCAN+rVV10": 11.7, "HSE06-D3(BJ)": 11.2, "rev-vdW-DF2": null, "RPBE": null, "ωB97M-V": 10.9}}, {"celsius": 350, "log10_per_second": {"r²SCAN+rVV10": 11.9, "HSE06-D3(BJ)": 11.4, "rev-vdW-DF2": null, "RPBE": null, "ωB97M-V": 11.1}}]}]}, "notes": ["The potential also found a route to the products apart with no saddle, whose top it puts at +0.2 eV, so the gas may be able to leave without crossing this one."], "states": {"about": "All of these are r²SCAN+rVV10's, unless a key names another method. An atom's number is its place in the cell, and a bonded neighbour is any atom within about 1.3 times the sum of the covalent radii, which at a saddle can be a mere contact. Energies count from the surface before the step, with any arriving gas far away. An imaginary wavenumber is from DFT's curvature along a direction that the optimiser's model gave, so its size is a lower limit. Stiff vibrations are the harmonic ones above 1300 cm⁻¹, of the atoms around the reacting bonds alone. A slab's gap and edges are those of the whole thin slab at its k-points, surface states and underside included, so they aren't the material's own. Where a molecule has no bound empty level, its LUMO is a state of its box. The dipole is the whole cell's, and is positive where its positive end is on top.", "in_order": [{"state": "the surface before the step", "is": "a minimum", "bonded_neighbours_Å": {"Mg47": "F111 1.91, F96 1.96, F128 1.96, F121 1.96, F118 1.96", "F129": "Mg22 1.90, Mg20 1.90"}, "bader_charges_e": {"Mg47": 1.8, "F129": -0.89}, "gap_eV": {"r²SCAN+rVV10": 6.8, "HSE06-D3(BJ)": 8.13}, "band_edges_from_the_vacuum_eV": {"r²SCAN+rVV10": {"highest_filled": -9.2, "lowest_empty": -2.39}, "HSE06-D3(BJ)": {"highest_filled": -10.34, "lowest_empty": -2.21}}, "dipole_e_Å": 0.0}, {"state": "the arriving gas", "is": "a molecule of SOCl₂", "lengths_Å": {"S145–Cl147": 2.09}, "bonded_neighbours_Å": {"S145": "O146 1.44, Cl147 2.09, Cl148 2.09", "Cl147": "S145 2.09"}, "bader_charges_e": {"S145": 1.76, "Cl147": -0.27}, "homo_lumo_gap_eV": {"r²SCAN+rVV10": 4.44, "HSE06-D3(BJ)": 5.38}}, {"state": "the adsorbed complex", "is": "a minimum off the path, the lowest that was found with the gas whole, which may lie at another site", "energy_eV": -1.15, "lengths_Å": {"S145–Cl147": 2.15, "O146–Mg47": 2.15, "Cl147–Mg48": 2.71}, "bonded_neighbours_Å": {"Mg47": "F111 1.96, F96 1.97, F128 1.97, F118 1.99, F121 2.00, O146 2.15", "Mg48": "F114 1.93, F96 1.96, F99 1.97, F121 1.97, F124 1.98, Cl147 2.71", "S145": "O146 1.46, Cl148 2.04, Cl147 2.15", "O146": "S145 1.46, Mg47 2.15", "Cl147": "S145 2.15, Mg48 2.71"}, "bader_charges_e": {"Mg47": 1.8, "Mg48": 1.79, "S145": 1.82, "O146": -1.3, "Cl147": -0.3, "sum over the atoms from the gas": 0.01}, "gap_eV": {"r²SCAN+rVV10": 4.22, "HSE06-D3(BJ)": 5.27}, "dipole_e_Å": 0.52, "other_bonds_since_the_reactants": "Mg47–O146 and Mg48–Cl147 formed"}, {"state": "the path's start", "is": "a minimum", "energy_eV": -1.05, "lengths_Å": {"Cl147–Mg47": 4.1, "S145–F129": 2.76, "S145–Cl147": 2.18}, "other_bonds_since_the_reactants": "Mg47–Cl148 and Mg48–Cl147 formed"}, {"state": "the saddle", "is": "a saddle", "energy_eV": 0.03, "lengths_Å": {"Cl147–Mg47": 2.62, "S145–F129": 2.04, "S145–Cl147": 2.93}, "angles_deg": {"S145–Cl147–Mg47": 95, "Cl147–S145–F129": 101}, "imaginary_wavenumber_per_cm": 71, "stiff_vibrations_per_cm": [1309], "bonded_neighbours_Å": {"Mg47": "F121 1.96, F118 1.98, F111 2.00, F96 2.00, F128 2.03, Cl147 2.62", "F129": "S145 2.04, Mg22 2.06, Mg20 2.07", "S145": "O146 1.42, Cl148 2.04, F129 2.04", "Cl147": "Mg48 2.57, Mg47 2.62"}, "bader_charges_e": {"Mg47": 1.79, "F129": -0.74, "S145": 1.99, "Cl147": -0.77}, "gap_eV": {"r²SCAN+rVV10": 2.03, "HSE06-D3(BJ)": 2.96}, "dipole_e_Å": 0.33, "other_bonds_since_the_reactants": "Mg48–Cl147 formed"}, {"state": "the path's end", "is": "a minimum", "energy_eV": -0.05, "lengths_Å": {"Cl147–Mg47": 2.49, "S145–F129": 1.86, "S145–Cl147": 3.19}, "stiff_vibrations_per_cm": [1303], "bonded_neighbours_Å": {"Mg47": "F121 1.97, F118 2.00, F111 2.01, F96 2.03, F128 2.03, Cl147 2.49", "F129": "S145 1.86, Mg22 2.10, Mg20 2.18", "S145": "O146 1.43, F129 1.86, Cl148 2.04", "Cl147": "Mg47 2.49, Mg48 2.60"}, "bader_charges_e": {"Mg47": 1.79, "F129": -0.7, "S145": 2.06, "Cl147": -0.83}, "gap_eV": {"r²SCAN+rVV10": 2.4, "HSE06-D3(BJ)": 3.46}, "dipole_e_Å": 0.34, "other_bonds_since_the_reactants": "Mg48–Cl147 formed"}, {"state": "the surface after the step", "is": "a minimum", "lengths_Å": {"Cl147–Mg47": 2.44}, "bonded_neighbours_Å": {"Mg47": "F121 1.98, F118 2.00, F111 2.02, F96 2.04, F128 2.06, Cl147 2.44", "Cl147": "Mg47 2.44, Mg48 2.52"}, "bader_charges_e": {"Mg47": 1.78, "Cl147": -0.85}, "gap_eV": {"r²SCAN+rVV10": 4.68, "HSE06-D3(BJ)": 5.53}, "band_edges_from_the_vacuum_eV": {"r²SCAN+rVV10": {"highest_filled": -7.41, "lowest_empty": -2.73}, "HSE06-D3(BJ)": {"highest_filled": -8.06, "lowest_empty": -2.53}}, "dipole_e_Å": -0.19, "other_bonds_since_the_reactants": "Mg48–Cl147 formed"}, {"state": "the leaving gas", "is": "a molecule of SOClF", "lengths_Å": {"S145–F129": 1.61}, "stiff_vibrations_per_cm": [1303], "bonded_neighbours_Å": {"F129": "S145 1.61", "S145": "O146 1.43, F129 1.61, Cl148 2.09"}, "bader_charges_e": {"F129": -0.67, "S145": 2.22}, "homo_lumo_gap_eV": {"r²SCAN+rVV10": 5.14, "HSE06-D3(BJ)": 6.18}}]}, "structures": {"about": "Positions in Å of the reacting groups and the atoms that hold them, with the vacuum along +z. The minima and saddles are r²SCAN+rVV10's. The slab is periodic in its plane, so two bonded atoms may be printed a cell apart.", "the path's start": "Mg20 0.01 1.51 13.92; Mg22 -0.02 4.56 13.84; Mg47 3.27 3.02 13.77; Mg48 3.27 6.08 13.78; F96 2.01 4.55 13.84; F111 3.26 3.02 11.83; F118 4.49 1.48 13.87; F121 4.50 4.56 13.81; F128 2.01 1.50 13.82; F129 0.05 3.07 15.06; S145 1.72 4.54 16.69; O146 1.35 4.53 18.07; Cl147 3.17 6.14 16.44; Cl148 3.19 2.95 16.43", "the saddle": "Mg20 0.01 1.47 13.85; Mg22 -0.02 4.61 13.65; Mg47 3.32 3.12 13.84; Mg48 3.28 6.00 13.86; F96 1.93 4.53 13.54; F111 3.24 2.97 11.85; F118 4.49 1.52 13.91; F121 4.58 4.57 13.44; F128 2.01 1.57 13.97; F129 -0.08 3.13 15.08; S145 0.62 4.01 16.78; O146 -0.51 4.37 17.56; Cl147 3.39 4.59 16.01; Cl148 1.31 2.23 17.49", "the path's end": "Mg20 0.00 1.44 13.81; Mg22 -0.01 4.64 13.60; Mg47 3.27 3.12 13.85; Mg48 3.25 5.98 13.87; F96 1.91 4.55 13.40; F111 3.26 2.96 11.84; F118 4.47 1.52 13.92; F121 4.57 4.56 13.49; F128 1.98 1.55 13.93; F129 0.07 3.19 15.11; S145 0.06 3.96 16.80; O146 -1.35 4.09 17.02; Cl147 3.09 4.44 15.95; Cl148 0.68 2.24 17.69"}, "notes_on_the_results": {"doubts": ["DFT also converged a saddle 0.66 eV lower, on a proposed path that it didn't follow. That may belong to only a part of the step or lead to a poorer product, or the barrier may be that much lower.", "This path leaves the surface 0.33 eV above its lowest form, so its reaction energy, and any rise to its products, overstate what the exchange has to cost."]}, "run_times": ["search for a molecule's low forms with the learned potential OrbMol-v2, 2 runs (4 atoms): 10 to 12 s each on 8 vCPUs (AMD EPYC).", "search for the step's paths with the learned potential PET-MAD and D3(BJ) (148 atoms): 5,807 s on 16 vCPUs (Intel Xeon).", "r²SCAN+rVV10 relaxation, with the learned potential PET-MAD choosing the steps, 8 runs (144 to 148 atoms): 34 to 137 s each on 16 vCPUs (AMD EPYC, Intel Xeon).", "r²SCAN+rVV10 single point, with a search for lower electronic states, 11 runs (144 to 148 atoms): 64 to 215 s each on 16 vCPUs (AMD EPYC, AMD EPYC 9755, Intel Xeon, Intel Xeon 6975P-C).", "r²SCAN+rVV10 relaxation of a molecule in the DFT code, with the learned potential PET-MAD choosing the steps, 3 runs (4 atoms): 16 to 19 s each on 8 vCPUs (AMD EPYC, Intel Xeon).", "r²SCAN+rVV10 single point of a molecule in the DFT code, with a search for lower electronic states, 5 runs (4 atoms): 19 to 64 s each on 8 vCPUs (AMD EPYC, Intel Xeon).", "r²SCAN+rVV10 search for saddles and their ends in the DFT code, with the learned potential PET-MAD choosing the steps (148 atoms): 2,532 s on 16 vCPUs (Intel Xeon).", "rev-vdW-DF2 single point of a molecule in the DFT code, with a search for lower electronic states, 4 runs (4 atoms): 14 to 41 s each on 8 vCPUs (AMD EPYC).", "RPBE single point of a molecule in the DFT code, with a search for lower electronic states, 4 runs (4 atoms): 9 to 23 s each on 8 vCPUs (AMD EPYC).", "HSE06-D3(BJ) single point of a molecule in the DFT code, with a search for lower electronic states, 4 runs (4 atoms): 22 to 52 s each on 8 vCPUs (AMD EPYC).", "ωB97M-V single point of a molecule in the DFT code, with a search for lower electronic states, 4 runs (4 atoms): 43 to 164 s each on 8 vCPUs (AMD EPYC).", "rev-vdW-DF2 single point, with a search for lower electronic states, 3 runs (144 atoms): 40 to 191 s each on 16 vCPUs (AMD EPYC, Intel Xeon).", "RPBE single point, with a search for lower electronic states, 3 runs (144 atoms): 31 to 46 s each on 16 vCPUs (AMD EPYC, Intel Xeon).", "HSE06-D3(BJ) single point, with a search for lower electronic states, 2 runs (144 atoms): 271 to 545 s each on 16 vCPUs (AMD EPYC, Intel Xeon).", "ωB97M-V single point, with a search for lower electronic states, 2 runs (144 atoms): 1,179 to 1,637 s each on 16 vCPUs (AMD EPYC, Intel Xeon).", "rev-vdW-DF2 single points on 4 structures in the DFT code, with a search for lower electronic states (148 atoms): 297 s on 16 vCPUs (Intel Xeon).", "RPBE single points on 4 structures in the DFT code, with a search for lower electronic states (148 atoms): 236 s on 16 vCPUs (Intel Xeon).", "HSE06-D3(BJ) single points on 4 structures in the DFT code, with a search for lower electronic states (148 atoms): 2,138 s on 16 vCPUs (Intel Xeon 6975P-C).", "ωB97M-V single points on 4 structures in the DFT code, with a search for lower electronic states (148 atoms): 7,225 s on 16 vCPUs (Intel Xeon 6975P-C).", "r²SCAN+rVV10 force constants by finite differences in the DFT code, 5 runs (144 to 148 atoms): 1,125 to 1,734 s each on 16 vCPUs (Intel Xeon, Intel Xeon 6975P-C).", "r²SCAN+rVV10 force constants by finite differences in the DFT code, 2 runs (4 atoms): 74 to 127 s each on 8 vCPUs (AMD EPYC).", "search for bound states with the learned potential PET-MAD and D3(BJ) (148 atoms): 324 s on 16 vCPUs (AMD EPYC).", "HSE06-D3(BJ) single point, with a search for lower electronic states (144 atoms): 17 s on one H100.", "ωB97M-V single point, with a search for lower electronic states (144 atoms): 32 s on one H200.", "search for low forms with the learned potential PET-MAD and D3(BJ) (144 atoms): 1,220 s on 16 vCPUs (AMD EPYC).", "r²SCAN+rVV10 relaxation of a molecule in the DFT code, with the learned potential OrbMol-v2 choosing the steps, 2 runs (4 atoms): 31 to 32 s each on 16 vCPUs (AMD EPYC)."]}